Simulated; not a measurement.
{"formula": "FeCr2S4", "space_group": "Fd-3m", "property": "relaxed structure and ground state", "method": {"name": "B3LYP", "program": "dft", "in_general": "The crystal is relaxed with density functional theory in a plane-wave PAW code, using B3LYP, a hybrid functional that was fitted to molecules, with a fifth of exact exchange, with spin. DFT starts from a learned potential's guess (PET-MAD or PET-OMat) where that lies near the starting structure, and from the starting structure too where the guess goes far. A few collinear magnetic orders are tried wherever a moment survives, and the relaxation keeps the starting symmetry unless such an order lowers it. All this is at 0 K, for perfectly ordered crystals, without zero-point energy, spin–orbit coupling, a Hubbard U or long-range dispersion forces. Here r²SCAN relaxes each crystal first and searches its magnetic orders. B3LYP then relaxes it again on a coarser k-mesh, and its energy is corrected to the usual mesh by the change that r²SCAN shows between the two. In HSE06, where we tested it, that leaves an error of about 2 meV per atom in an insulator, and up to 20 in a metal. Where both functionals give a crystal no moments and a gap of over 0.15 eV, and r²SCAN shows that the coarser mesh displaces its structure, that is corrected in the same way."}, "caution": "Some of these results are doubtful; see the notes after them.", "structure": {"origin_choice": 2, "cell": {"a": 10.17}, "sites": [["Fe", "8a", 0.125, 0.125, 0.125], ["Cr", "16d", 0.5, 0.5, 0.5], ["S", "32e", 0.2606, 0.2606, 0.2606]], "relaxed_in": "B3LYP", "starting_structure": "a measured one from the Crystallography Open Database", "before_relaxation": {"space_group": "Fd-3m", "origin_choice": 2, "cell": {"a": 9.998}, "sites": [["Fe", "8a", 0.125, 0.125, 0.125], ["Cr", "16d", 0.5, 0.5, 0.5], ["S", "32e", 0.258, 0.258, 0.258]]}}, "values": {"volume_Å3_per_atom": 18.78, "density_g_per_cm3": 3.64, "formation_energy_eV_per_atom": -1.039, "band_gap_eV": 2.15, "least_direct_gap_eV": 2.43, "magnetic_order": "ferrimagnetic", "net_spin_moment_μB_per_formula_unit": 2.0, "largest_atomic_spin_moment_μB": 3.42}, "measured": ["Measured at an unlisted temperature: a = 9.998 Å (Riedel et al., Journal of Solid State Chemistry, 1981; COD 9012149). The relaxed volume is 5.2% larger. In the measured cell, the relaxed fractional coordinates put every atom within 0.05 Å of its measured place."], "notes_on_the_results": {"notes": ["Relaxed FeCr₂S₄: space group Fd-3m, 14 atoms in the primitive cell, 18.78 Å³ per atom, 3.64 g/cm³", "Neighbours: Fe has 4 S at 2.39 Å [FeS₄ tetrahedron]. Cr has 6 S at 2.44 Å [CrS₆ octahedron, angles 85 to 95°]. S has 1 Fe at 2.39 Å and 3 Cr at 2.44 Å. The shortest Cr–Cr distance is 3.60 Å.", "Formation energy: −1.039 eV per atom, from ferromagnetic bcc Fe (space group Im-3m), antiferromagnetic bcc Cr (space group Im-3m) and orthorhombic S₈ (space group Fddd).", "Magnetism: ferrimagnetic, with a net moment of 2.00 μB per formula unit (μ₀M = 0.177 T). Spins are parallel out to 3.60 Å, and opposed in all of the Cr–Fe pairs at 4.22 Å and in none of the Fe–Fe pairs at 4.40 Å. The moments within atomic spheres, whose radii are about 0.4 of each atom's shortest bond and so grow with it, are Fe −3.42, Cr 2.80, S −0.10 μB. r²SCAN searched the magnetic orders from 18 collinear starts. B3LYP ran two states with opposed spins, and at least the lowest was then relaxed in it, as were parallel spins. In B3LYP it lies 21 meV per Fe or Cr atom below them. In r²SCAN itself, the best order with opposed spins lies 53 meV per Fe or Cr atom below parallel spins.", "The d or f electrons can settle in several states. Started from orbitals that a U had ordered, they end 72 meV per atom lower than from the usual start, before B3LYP moves any atom, and that state is given. The U itself isn't in the result.", "r²SCAN had relaxed the crystal to 17.62 Å³ per atom.", "In our tests HSE06 gave gaps of over 1 eV to several magnetic chalcogenides of V to Ni that may really be metals. So this one's gap may be false too, and its energy and structure are less sure than usual.", "Band gap (B3LYP): 2.15 eV, from the top of the valence bands at Γ in the minority spin to the bottom of the conduction bands at X in the other. The least direct gap within one spin is 2.43 eV, at a point near k = (0.68, 0.26, 0.26). On this structure r²SCAN's gap is 0.41 eV, from a point near k = (0.73, 0.33, 0.02) to a point near k = (0.29, 0, 0), and its least direct gap within one spin is 0.46 eV. Here k is in the reciprocal axes of the conventional cell."], "on_the_method": {"caveats": ["In our tests HSE06 gave gaps of over 1 eV to several magnetic chalcogenides of V to Ni that may really be metals. So this one's gap may be false too, and its energy and structure are less sure than usual."]}}, "run_times": {"this_calculation": ["r²SCAN single point, 13 runs (14 atoms, spin-polarised): from 7 s (5×5×5 k-mesh, light settings) to 29 s (7×7×7 k-mesh) on 4 vCPUs (AMD EPYC), summing to 3.6 min.", "r²SCAN relaxation, 2 runs (14 atoms, 6×6×6 k-mesh, spin-polarised): 37 s (5 steps) and 76 s (4 steps) on 16 vCPUs.", "r²SCAN single point, 13 runs (14 atoms): from 7 s (5×5×5 k-mesh, light settings) to 41 s (4×4×4 k-mesh, spin-polarised) on 4 vCPUs (AMD EPYC), summing to 5.0 min.", "r²SCAN single point, 5 runs (spin-polarised): from 20 s (14 atoms, 7×7×7 k-mesh) to 36 s (28 atoms, 64 k-points, light settings) on 16 vCPUs (AMD EPYC), summing to 2.3 min.", "r²SCAN relaxation, 2 runs (14 atoms, spin-polarised, 5 steps): 14 s (75 k-points) and 18 s (144 k-points) on 16 vCPUs (AMD EPYC).", "r²SCAN+U single point, 4 runs (14 atoms, 4×4×4 k-mesh, spin-polarised): 18 to 35 s each on 4 vCPUs (AMD EPYC), summing to 1.8 min.", "r²SCAN+U search for the lowest filling of the orbitals, 2 runs (14 atoms, 2×2×2 k-mesh, spin-polarised, light settings): 7 to 84 s each on 4 vCPUs (AMD EPYC).", "r²SCAN+U single point, 17 runs (spin-polarised): from 6 s (14 atoms, 32 k-points, light settings) to 52 s (28 atoms, 16 k-points, light settings) on 4 vCPUs (AMD EPYC), summing to 6.0 min.", "B3LYP single point, 6 runs (14 atoms, 4×4×4 k-mesh, spin-polarised): 85 s to 7.3 min each on 16 vCPUs, summing to 22 min.", "PBEsol+U single point, 9 runs (14 atoms, 2×2×2 k-mesh, spin-polarised): 8 to 62 s each on 4 vCPUs (AMD EPYC), summing to 3.0 min.", "PBEsol+U search for the lowest filling of the orbitals, 4 runs (14 atoms, 2×2×2 k-mesh, spin-polarised, light settings): 17 to 62 s each on 4 vCPUs (AMD EPYC), summing to 2.8 min.", "PBEsol+U single point, 10 runs (14 atoms, 2×2×2 k-mesh, spin-polarised): 6 to 36 s each on 4 vCPUs (AMD EPYC), summing to 1.9 min.", "B3LYP single point, 3 runs (14 atoms, spin-polarised): from 32 s (3×3×3 k-mesh) to 2.0 min (4×4×4 k-mesh) on 16 vCPUs (AMD EPYC), summing to 3.9 min.", "B3LYP relaxation, 3 runs (14 atoms, 4×4×4 k-mesh, spin-polarised, 5 steps): 11 to 15 min each on 16 vCPUs (AMD EPYC), summing to 41 min.", "B3LYP relaxation (14 atoms, 4×4×4 k-mesh, spin-polarised, 4 steps): 3.5 min on 16 vCPUs (AMD EPYC).", "r²SCAN single point with band energies, 3 runs (14 atoms, 7×7×7 k-mesh, spin-polarised): from 22 s (bands at 27 k-points) to 31 s (bands at 63 k-points) on 16 vCPUs (AMD EPYC), summing to 82 s.", "B3LYP single point with band energies (14 atoms, 3×3×3 k-mesh, bands at 6 k-points, spin-polarised): 1.9 min on 16 vCPUs (Intel Xeon).", "Together these used 23 vCPU-hours."]}}